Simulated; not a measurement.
{"formula": "Cu2AuAsS4", "space_group": "I-42m", "property": "plasma frequency and Fermi velocity", "method": {"name": "r²SCAN", "program": "The DFT code and BoltzTraP2 26.3.1", "known_error": "In our tests on 28 metals, its plasma frequencies missed the measured ones by 13% in the median and were mostly too high, most of all in the magnets Fe and FeSn, at 1.7 and 2.6 times the measured."}, "notes": ["The remaining notes are on the crystal's structure and ground state.", "r²SCAN puts Cu's and Ag's filled d levels too high, so such a compound's gap is typically 0.6 to 1.1 eV too narrow, and can close."], "caution": "Some of these results are doubtful; see the notes after them.", "values": {"plasma_frequency_eV": null, "rms_fermi_velocity_1e5_m_per_s": null, "resistivity_times_mean_free_path_1e-16_ohm_m2": null}, "structure": {"cell": {"a": 5.463, "c": 10.349}, "sites": [["Cu", "4d", 0, 0.5, 0.25], ["Au", "2a", 0, 0, 0], ["As", "2b", 0, 0, 0.5], ["S", "8i", 0.2312, 0.2312, 0.3675]], "relaxed_in": "r²SCAN", "starting_structure": "a calculated one from the Alexandria database"}, "ground_state": {"method": "r²SCAN", "program": "dft", "energy_above_hull_meV_per_atom": 103, "magnetic_order": "none"}, "notes_on_the_results": {"notes": ["BoltzTraP2 interpolated the bands from 2041 irreducible k-points. The sums over the Fermi surface are at 300 K, without spin–orbit coupling. The plasma frequency is Drude's, unscreened. All electrons are taken to have one mean free path λ, which isn't calculated. Correlations that make electrons heavier are left out. The figures below failed a check, so they are only a guide, and aren't given as values.", "The plasma frequency is 0.13 eV in the ab plane and 0.17 along c, with a root mean square of 0.14. The root-mean-square velocity is 2.55 × 10⁵ m/s. On their own k-mesh, these sums have 0.002 states per eV and atom at the Fermi level.", "The resistivity times λ is 8100 × 10⁻¹⁶ Ω m² in the ab plane and 6000 along c, with a harmonic mean of 7200. A product of over 999 isn't given as a value, since it is only rough, and the k-mesh's noise can make it far too low.", "With under 0.02 states per eV and atom at the Fermi level the sums are unsure, since the k-meshes may miss or misjudge such small pockets of carriers. The valence and conduction bands overlap by next to nothing, if at all, so the number of carriers depends strongly on the temperature.", "A plasma frequency under 0.2 eV may be mostly the k-mesh's noise."]}, "run_times": {"this_property": ["r²SCAN single point with band energies, 2 runs (8 atoms, 288 k-points): 18 s (bands at 50 k-points) and 35 s (bands at 153 k-points) on 4 vCPUs (AMD EPYC).", "r²SCAN single point with band energies, 8 runs (8 atoms, 288 k-points): from 16 s (bands at 301 k-points) to 28 s (bands at 1,021 k-points) on 16 vCPUs (AMD EPYC), summing to 2.8 min.", "BoltzTraP2, band interpolation and Boltzmann transport, 5 runs (8 atoms, 4 bands): from 2 s (50 irreducible k-points) to 25 s (2,041 irreducible k-points) on 4 vCPUs (AMD EPYC), summing to 39 s.", "Together these used 50 vCPU-minutes."]}}